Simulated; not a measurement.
{"formula": "Zr3TiS8", "space_group": "R-3m", "property": "band gap under pressure", "method": {"name": "r²SCAN+rVV10, from cells of slightly less and more volume with the shape and atoms relaxed, at 0 K", "program": "dft", "known_error": "In our tests of r²SCAN on nine mostly stiff crystals without moments, the gap's dE/d ln V was on average 1.0 eV from the measured one and its dE/dP 7 meV per GPa, though a soft crystal's error per GPa can be many times that."}, "notes": ["Its molecules, chains or layers are only weakly bound to one another, so the modulus, and any slope per GPa, is rough."], "caution": "Some of these results are doubtful; see the notes after them.", "structure": {"cell": {"a": 7.235, "c": 17.923}, "sites": [["Zr", "9d", 0.5, 0, 0.5], ["Ti", "3b", 0, 0, 0.5], ["S", "6c", 0, 0, 0.2482], ["S", "18h", 0.16, 0.84, 0.5792]], "relaxed_in": "r²SCAN+rVV10", "starting_structure": "a calculated one from the Alexandria database"}, "values": {"gap_slope_with_pressure_meV_per_GPa": -156, "gap_slope_with_log_volume_eV": 4.4, "least_direct_gap_slope_with_log_volume_eV": null, "hydrostatic_bulk_modulus_GPa": 28.1}, "ground_state": {"method": "r²SCAN+rVV10", "program": "dft", "energy_above_hull_meV_per_atom": 26, "band_gap_eV": 0.76, "magnetic_order": "none"}, "notes_on_the_results": {"notes": ["With 2% less and more volume (steps of 0.02 in ln V), and the shape and atoms relaxed, the pressure changes by +0.63 and −0.50 GPa, which is a bulk modulus of 28.1 GPa. Each 1% of volume changes a by 0.12% and c by 0.77%.", "The r²SCAN+rVV10 gap changes by −90 meV when squeezed and by +85 meV when stretched, so dE/d ln V is 4.40 eV and dE/dP is −156.4 meV per GPa.", "The least direct gap changes by −116 meV when squeezed and by +48 meV when stretched. Those make no single slope. The squeezed side alone gives a dE/d ln V of 5.79 eV and the stretched side 2.39, and neither counts as a result.", "The remaining notes are on the crystal's structure and ground state.", "The crystal's relaxation began in space group C2/m with 12 atoms in the primitive cell, and ended within 0.03 Å of the higher symmetry of space group R-3m.", "At its size, the gap in r²SCAN+rVV10 is typically 20 to 40% too narrow, by our tests, and can be under half the real one."]}, "run_times": {"this_property": ["r²SCAN+rVV10 relaxation in a fixed cell, 7 runs (12 atoms, 5×5×5 k-mesh): from 7 s (1 step) to 16 s (4 steps) on 16 vCPUs (AMD EPYC), summing to 78 s.", "r²SCAN+rVV10 single point with band energies, 3 runs (12 atoms): from 6 s (96 k-points, bands at 25 k-points) to 8 s (100 k-points, bands at 53 k-points) on 16 vCPUs (AMD EPYC), summing to 21 s.", "Together these used 26 vCPU-minutes."]}}